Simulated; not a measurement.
{"formula": "RbKTlCl3", "space_group": "P2_1/m", "property": "refractive index and optical absorption", "method": {"name": "r²SCAN+rVV10 by independent particles, moved to HSE06's gap, without excitons, local fields, phonons or spin–orbit coupling", "program": "dft", "known_error": "In our tests on 54 crystals with direct gaps over 1.2 eV, it missed the refractive index measured below the gap by 3% on average, while Abbe numbers were about a quarter too high, and absorption near the edge was often only half the measured."}, "notes": ["If p, d or f levels of Tl form a band edge, spin–orbit coupling mixes them, which can brighten a weak or forbidden transition, though not one that parity forbids.", "The onsets rest on HSE06's gap, which is too narrow in such halides, and leave out excitons, which lower a real edge and so take back part of that error. In our tests on five, that gap lay from 1.5 eV under the measured edge of absorption to 0.3 above it.", "In our tests on five halides of Tl or Pb, HSE06's gap with the coupling was 0.4 to 1.0 eV narrower than the measured one.", "Coordinates of k are in the reciprocal axes of the conventional cell.", "The remaining notes are on the crystal's structure and ground state.", "Without spin–orbit coupling, the gap in r²SCAN+rVV10 of a halide of Tl or Pb is typically about 10% too narrow.", "With spin–orbit coupling a gap in r²SCAN+rVV10 is usually too narrow, so it needn't be nearer the real one than the gap without."], "caution": "Some of these results are doubtful; see the notes after them.", "values": {"refractive_index_at_long_wavelengths": 1.74, "electronic_permittivity": 3.03, "refractive_index_at_589_nm": 1.78, "refractive_index_at_589_nm_by_polarisation": {"along b": 1.77, "at 24° from a": 1.78, "at 10° from c": 1.8}, "birefringence_at_long_wavelengths": 0.034, "birefringence_at_589_nm": 0.033, "abbe_number": 25, "onset_of_direct_absorption_at_1_per_μm_eV": 4.17, "onset_above_band_gap_eV": 0.13, "onset_of_direct_absorption_at_10_per_μm_eV": 4.19, "direct_absorption_at_589_nm_per_μm": 0, "efficiency_of_an_ideal_solar_cell_0.5_μm_thick_by_direct_absorption_percent": 0.0}, "structure": {"cell": {"a": 7.895, "b": 4.274, "c": 11.753, "beta": 103.27}, "sites": [["Rb", "2e", 0.1553, 0.25, 0.2004], ["K", "2e", 0.7327, 0.25, 0.4488], ["Tl", "2e", 0.3661, 0.25, 0.8661], ["Cl", "2e", 0.0555, 0.25, 0.6626], ["Cl", "2e", 0.5499, 0.25, 0.6553], ["Cl", "2e", 0.7859, 0.25, 0.0036]], "relaxed_in": "r²SCAN+rVV10", "starting_structure": "a calculated one from the Alexandria database"}, "ground_state": {"method": "r²SCAN+rVV10", "program": "dft", "energy_above_hull_meV_per_atom": 43, "magnetic_order": "none"}, "notes_on_the_results": {"notes": ["Every transition is moved up by 0.64 eV, which makes the least direct gap 4.17 eV, as in HSE06. The band gap in HSE06 is 4.04 eV, and without phonons nothing is absorbed between the two.", "The transition across r²SCAN+rVV10's least direct gap, at a point near k = (0.2, 0.44, −0.45), is weak: its Kane energy 2|p|²/m is 0.29 eV, as a mean over polarisations. The first transition at that point whose mean Kane energy is 1 eV or more lies 2.23 eV higher. But absorption is strong just above that gap, so the transition across the least direct gap doesn't describe the edge.", "The polarisations' onsets lie close together: their spread, from where one reaches 1 per μm to where all do, is 0.04 eV.", "Up to 11 eV, the mean ε₂, smoothed by 0.1 eV, has 6 peaks, of which the lowest in energy and the most prominent are 0.86 at 4.3 eV, 3.4 at 6.3 eV, 3.9 at 7.0 eV and 2.7 at 8.3 eV.", "Spin–orbit coupling, which is left out, narrows the least direct gap by 0.16 eV, and may move the onsets by as much."]}, "run_times": {"this_property": ["HSE06 single point with band energies (12 atoms, 18 k-points, bands at 10 k-points): 11 s on 16 vCPUs (AMD EPYC).", "r²SCAN+rVV10 single point with independent-particle optics (12 atoms, 48 k-points, 24-point k-mesh for the optics, 119 bands, k·p interpolation between the k-points): 97 s on 4 vCPUs (Intel Xeon).", "r²SCAN+rVV10 single point with independent-particle optics (12 atoms, 48 k-points, 1 k-point for the optics, 32 empty bands): 56 s on 4 vCPUs (Intel Xeon).", "Together these used 13 vCPU-minutes."]}}